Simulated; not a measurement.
{"formula": "ThC", "space_group": "Fm-3m", "property": "surface energy and work function", "of": {"face": "(1 1 1)", "termination": "half a plane of Th, with C at 1.55 Å beneath it as cut"}, "method": {"name": "r²SCAN on a slab", "program": "dft"}, "notes": ["The cut leaves half of one plane on each side, and a face that ends in a whole plane can have very different values.", "The cut breaks 24.1 Th–C (2.68 Å) bonds per nm², for the two new faces together.", "The slab is bare and stoichiometric. A learned potential (PET-OMat) chose its cut and starting positions, from which r²SCAN relaxed it.", "The values leave out spin–orbit coupling."], "caution": "Some of these results are doubtful; see the notes after them.", "values": {"surface_energy_J_per_m2": null, "work_function_eV": null}, "structure": {"cell": {"a": 5.364}, "sites": [["Th", "4a", 0, 0, 0], ["C", "4b", 0.5, 0.5, 0.5]], "relaxed_in": "r²SCAN", "starting_structure": "a calculated one from the Materials Project", "slab": {"atoms": 20, "thickness_A": 15.5, "surface_cell": {"a": 3.79, "b": 6.57, "gamma": 90.0}}}, "ground_state": {"method": "r²SCAN", "program": "dft", "energy_above_hull_meV_per_atom": 0, "magnetic_order": "none"}, "notes_on_the_results": {"notes": ["More than 3.5 Å below the face, neighbouring atoms move 0.5 Å against each other as the slab relaxes, so it may no longer be a piece of this crystal. So its figures are unreliable, and none is given as a value.", "The remaining notes are on the crystal's structure and ground state.", "Spin–orbit coupling takes the ground state's density of states at the Fermi level from 0.40 to 0.53 per eV per atom."], "on_the_method": {"known_error": "None applies, since it gives no value."}}, "run_times": {"this_property": ["The learned potential PET-OMat, first guess at the structure, which DFT may not use (2 atoms): 8 s on 4 vCPUs (AMD EPYC).", "The learned potential PET-OMat, screening and relaxations of candidate slabs, 3 runs (at most 112 atoms): from 19 s (1 face) to 47 s (7 faces) on 16 vCPUs, summing to 86 s.", "r²SCAN relaxation in a fixed cell, 4 runs (cell with vacuum): from 10 s (12 atoms, 100 k-points, 4 steps) to 34 s (32 atoms, 35 k-points, 5 steps) on 16 vCPUs (AMD EPYC), summing to 94 s.", "r²SCAN single point, 5 runs: from 25 s (2 atoms, 5,625 k-points) to 63 s (4 atoms, 3,080 k-points) on 4 vCPUs (AMD EPYC), summing to 3.7 min.", "r²SCAN single point, 3 runs (cell with vacuum): from 18 s (16 atoms, 165 k-points) to 35 s (32 atoms, 88 k-points) on 16 vCPUs (AMD EPYC), summing to 79 s.", "Together these used 84 vCPU-minutes.", "These runs were for 4 cuts of its faces together."]}}